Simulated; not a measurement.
{"formula": "RbK3Mo2O8", "space_group": "P-3m1", "property": "spin–orbit splittings at the band edges", "method": {"name": "r²SCAN with spin–orbit coupling", "program": "dft", "known_error": "In our tests on 11 semiconductors with no atom heavier than tellurium, r²SCAN's split-off energies were typically 5% under the measured ones (in Carrier and Wei, arXiv:cond-mat/0403409), while its gaps are usually too narrow, and its spin splittings have had only one test against measurement (Sakano et al., arXiv:1205.3005)."}, "notes": ["The bands, and so the gap, were made self-consistent with spin–orbit coupling, with no atom moved.", "The crystal has an inversion, which with time reversal keeps every level twofold, so no band's spins are split.", "The remaining notes are on the crystal's structure and ground state.", "In a wide-gap oxide of Ti, V, Nb, Ta, Mo or W, the gap in r²SCAN is typically 0 to 15% below the measured edge of absorption, by our tests."], "structure": {"cell": {"a": 6.233, "c": 8.288}, "sites": [["Rb", "1a", 0, 0, 0], ["K", "1b", 0, 0, 0.5], ["K", "2d", "1/3", "2/3", 0.1809], ["Mo", "2d", "1/3", "2/3", 0.6917], ["O", "2d", "1/3", "2/3", 0.4799], ["O", "6i", 0.1799, 0.8201, 0.7676]], "relaxed_in": "r²SCAN", "starting_structure": "a calculated one from the Alexandria database"}, "values": {"r²SCAN_gap_without_the_coupling_eV": 5.02, "r²SCAN_gap_with_the_coupling_eV": 5.01, "valence_top_at": "Γ", "conduction_bottom_at": "M", "valence_spin_splitting_meV": 0, "valence_spin_splitting_coefficient_α_eV_Å": 0, "conduction_spin_splitting_meV": 0, "conduction_spin_splitting_coefficient_α_eV_Å": 0}, "ground_state": {"method": "r²SCAN", "program": "dft", "energy_above_hull_meV_per_atom": 53, "magnetic_order": "none"}, "notes_on_the_results": {"notes": ["Without the coupling, neither edge is a threefold level that lies clear of the other bands, so no split-off energy is given."]}, "run_times": {"this_property": ["r²SCAN+SOC single point with band energies (14 atoms, 36 k-points, with a search for the band edges over many further k-points): 22 s on 16 vCPUs (Intel Xeon)."]}}